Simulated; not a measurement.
{"formula": "C8H4K2O4", "space_group": "P2_1/c", "property": "Bader charges", "method": {"name": "r²SCAN+rVV10, with Bader's analysis of the density", "program": "our DFT code", "known_error": "In our tests on over 100 crystals, our DFT code's and VASP's mean charges of an element differed by 0.01 e in the median, and by about 0.3 e at most, in perchlorates, where our DFT code's match a calculation with all the electrons."}, "notes": ["Sites are numbered by element in the order of the structure's list, and are given only where an element's atoms differ by 0.05 e or more.", "A Bader charge is not an oxidation state: in a salt it's usually smaller, and in an alloy it also counts how the atoms share the space.", "Our own script averages the atoms' charges, and gives any maximum of the density on a bond between two like atoms of a non-metal or metalloid to those atoms.", "The remaining notes are on the crystal's structure and ground state.", "The gap in r²SCAN+rVV10 is typically 20 to 30% too narrow, by our tests."], "structure": {"cell": {"a": 10.574, "b": 3.841, "c": 11.412, "beta": 114.55}, "sites": [["K", "4e", 0.1095, 0.1858, 0.1617], ["H", "4e", 0.3525, 0.7774, 0.7928], ["H", "4e", 0.4063, 0.1031, 0.6627], ["C", "4e", 0.2173, 0.714, 0.9469], ["C", "4e", 0.3635, 0.5998, 0.9748], ["C", "4e", 0.4174, 0.6543, 0.8835], ["C", "4e", 0.4476, 0.0567, 0.5916], ["O", "4e", 0.1455, 0.6646, 0.3362], ["O", "4e", 0.1745, 0.6813, 0.0344]], "relaxed_in": "r²SCAN+rVV10", "starting_structure": "a measured one from the Crystallography Open Database"}, "values": {"mean_charges_e": {"K": 0.88, "H": 0.06, "C": 0.41, "O": -1.31}, "charges_of_unlike_sites_e": {"C1": 1.74, "C2": -0.03, "C3": -0.04, "C4": -0.03}, "mean_basin_volumes_Å3": {"K": 19.7, "H": 6.3, "C": 9.4, "O": 17.6}}, "ground_state": {"method": "r²SCAN+rVV10", "program": "our DFT code", "energy_above_hull_meV_per_atom": 122, "magnetic_order": "none"}, "run_times": {"this_property": ["Our DFT code, r²SCAN+rVV10 single point with Bader charges (36 atoms, 100 k-points): 18 s on 16 vCPUs (AMD EPYC)."]}}